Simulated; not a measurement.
{"formula": "Gd2H2I3Br", "space_group": "P3m1", "property": "electric field gradients and quadrupole couplings", "method": {"name": "r²SCAN+rVV10", "program": "dft", "known_error": "In our tests on 74 crystals, none a known magnet or with a U, 83 quadrupole couplings lay typically 10% from the measured ones, but small ones can be far off, and in four salts with nearly degenerate d orbitals Fe's Mössbauer splittings were mostly 1.6 to 3 times too large."}, "notes": ["The gradients are for atoms at rest. Vzz is the tensor's principal value of largest size. A coupling is the size of eQVzz/h, for the isotope's tabulated quadrupole moment Q (Stone, IAEA, INDC(NDS)-0833, 2021). A site's number counts its element's sites in the structure's order.", "Spin–orbit coupling is left out, which can move the gradients at and beside Gd and I. In our tests it moved some heavy elements' by next to nothing, and Bi's in Bi₂Se₃ by over half.", "The gradient at Gd1 and Gd2 is less sure than the known error says: in our tests on three metals, Gd's was 0.4 to 1.6 times the measured one.", "The gradients are those of the magnetic state, whose order, uneven filling of the orbitals or slight distortion can give a site a gradient or an asymmetry that the structure's symmetry forbids. Where it makes a site's atoms differ, the largest is given. An NQR line leaves out the hyperfine field of that order, which would split it.", "Our tests had no ²H.", "The remaining notes are on the crystal's structure and ground state.", "The gap of a halide in r²SCAN+rVV10 is typically 25 to 35% too narrow, by our tests.", "With spin–orbit coupling a gap in r²SCAN+rVV10 is usually too narrow, so it needn't be nearer the real one than the gap without.", "r²SCAN+rVV10 can choose the wrong magnetic order, or give one to a crystal that really has none."], "values": {"sites": {"Gd1": {"Vzz_1e21_V_per_m2": 6.24, "asymmetry": 0.01, "isotope": "155Gd", "quadrupole_coupling_size_MHz": 192, "highest_NQR_line_MHz": 95.8}, "Gd2": {"Vzz_1e21_V_per_m2": 8.11, "asymmetry": 0.01, "isotope": "155Gd", "quadrupole_coupling_size_MHz": 249, "highest_NQR_line_MHz": 124}, "H1": {"Vzz_1e21_V_per_m2": -0.39, "asymmetry": 0.0, "isotope": "2H", "quadrupole_coupling_size_MHz": 0.027, "highest_NQR_line_MHz": 0.02}, "H2": {"Vzz_1e21_V_per_m2": -0.39, "asymmetry": 0.0, "isotope": "2H", "quadrupole_coupling_size_MHz": 0.027, "highest_NQR_line_MHz": 0.02}, "I1": {"Vzz_1e21_V_per_m2": 9.73, "asymmetry": 0.0, "isotope": "127I", "quadrupole_coupling_size_MHz": 162, "highest_NQR_line_MHz": 48.6}, "I2": {"Vzz_1e21_V_per_m2": 10.0, "asymmetry": 0.0, "isotope": "127I", "quadrupole_coupling_size_MHz": 167, "highest_NQR_line_MHz": 50.1}, "I3": {"Vzz_1e21_V_per_m2": 8.91, "asymmetry": 0.0, "isotope": "127I", "quadrupole_coupling_size_MHz": 148, "highest_NQR_line_MHz": 44.5}, "Br": {"Vzz_1e21_V_per_m2": 2.02, "asymmetry": 0.01, "Vzz_axis": "along c", "isotope": "79Br", "quadrupole_coupling_size_MHz": 15.1, "highest_NQR_line_MHz": 7.55}}}, "structure": {"cell": {"a": 3.984, "c": 15.077}, "sites": [["Gd", "1a", 0, 0, 0], ["Gd", "1a", 0, 0, 0.4845], ["H", "1b", "1/3", "2/3", 0.4866], ["H", "1c", "2/3", "1/3", 0.9998], ["I", "1b", "1/3", "2/3", 0.1414], ["I", "1b", "1/3", "2/3", 0.8583], ["I", "1c", "2/3", "1/3", 0.6266], ["Br", "1c", "2/3", "1/3", 0.3606]], "relaxed_in": "r²SCAN+rVV10", "starting_structure": "a calculated one from the Open Quantum Materials Database"}, "ground_state": {"method": "r²SCAN+rVV10", "program": "dft", "energy_above_hull_meV_per_atom": 4, "magnetic_order": "antiferromagnetic"}, "notes_on_the_results": {"notes": ["By Löwdin's projections, Br's p orbital along the axis of Vzz holds 1.77 electrons, and the two across it 1.78 each on average. These counts move charge from anions to cations, so they compare only between sites with like neighbours, and to about 0.03 electron. In our tests an imbalance of under 0.2 electron followed the gradient poorly."]}, "run_times": {"this_property": ["r²SCAN+rVV10 single point with electric field gradients (16 atoms, 144 k-points, spin-polarised): 2.0 min on 16 vCPUs (Intel Xeon).", "r²SCAN+rVV10 single point (16 atoms, 144 k-points, spin-polarised): 1.9 min on 16 vCPUs (Intel Xeon).", "Together these used 62 vCPU-minutes."]}}